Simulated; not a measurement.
{"material": "amorphous SiO₂/largely crystalline HfO₂ with an oxide layer of Ge, at 3.6×10¹⁴ cations/cm²", "family": "thinner and thicker dipole layers between amorphous silica and largely crystalline hafnia", "design": {"dopant": "Ge", "codopant": null, "share": 50, "cations": 4}, "added_cations_1e14_per_cm2": {"Ge": 3.63}, "method": "Learned potentials made this structure. NEP89 quenched the two films, and PET-MAD relaxed them, and then, with every mass set to 25 u, melted the middle of the stack at 5000 K, held it at 3200 K for 4.5 ps, cooled it to 1400 K in 9 ps and then to 100 K, and relaxed it. r²SCAN at 500 eV (PAW, Γ point, dipole correction) then relaxed it for up to 12 steps, towards 0.12 eV/Å. Atoms tagged 0 stayed where the potentials put them, and those tagged 2 moved as one body. The undoped stacks' and crystalline oxides' values were calculated beforehand in the DFT code, with the same PAW files. A threshold shift is the vacuum step of a blank, which is the same stack with a layer of HfO₂, less this stack's. The blank's layer has as many cations as this one. What HSE06 adds to the blank is taken from a blank with eight. No cell was tested for whether bonds still join the silica to the hafnia.", "check_against_measurements": "At this dose the method failed its check. With La, Al and Y, mean shifts from the blank were 0.165 V off, where predicting no shift gives 0.166, though the three came out in the measured order. From the stack with no layer, which wasn't the check's zero, they were 0.05 V off. The measured values were interpolated or scaled from other doses, and the other elements and quantities are unchecked at this one. No measured shift was compared for Ge.", "limits": "There is no silicon channel, gate metal or fixed charge, and the layer was put at the interface by hand. The potentials have no explicit long-range electrostatics. PET-MAD's energies favour large dipoles more than r²SCAN's do, so it probably exaggerates differences between layers. The slab's free faces can set its gap. The melt's height is fixed by an assumed volume for each oxide, which the added thickness mostly repeats.", "note": "This is one small glass. Its step scatters from glass to glass by 0.6 to 1.2 V, depending on the layer, so only the mean of many is a prediction. A state's shares are as the DFT code divides it among the atoms, and another division would give other shares.", "zero_of_the_shifts": "The blank only adds HfO₂ to HfO₂, which should shift nothing, yet its vacuum step lies 0.21 ± 0.05 V from that of the stack with no layer, for an unknown cause. So the zero of these shifts is unsure by about that much, and those from the blank were mostly more negative than the measured ones.", "threshold_shift_of_all_cells_V": {"mean": 0.013, "standard_error": 0.075, "cells": 125, "mean_from_the_stack_with_no_layer": 0.232}, "r2SCAN": {"vacuum_step_hafnia_less_silica_eV": -2.333, "slab_gap_eV": 3.243, "highest_filled_state_shares": {"Si": 0.03, "O": 0.96, "Hf": 0.01, "Ge": 0.0}, "lowest_empty_state_shares": {"Si": 0.01, "O": 0.4, "Hf": 0.59, "Ge": 0.01}, "threshold_shift_V": 0.756, "largest_force_left_eV_per_angstrom": 0.087, "dopants": {"Ge": {"effective_coordination_number": 4.29, "oxygen_bond_angstrom": 1.786, "share_of_its_oxygens_on_Si": 0.47, "share_of_its_oxygens_on_Hf": 0.59}}, "Si_O_Si_bridges": 38, "oxygens_on_one_Si": 20, "O_O_bonds": 0}, "structure_from_the_learned_potentials": {"cell_angstrom": [10.5, 10.5, 28.0], "elements": "Si O O O O Si O Si O O O O O O O O Si O O O O Si Si O Si Si Si Si O O O O O O O O O Si O O O Si Si O O O Si O Si Si Si Si O O Si O O O O O O O Si Si O O Si Si O Si O O O O O O O Hf O O O O O O Hf Hf Hf Hf Hf Hf Hf O O Hf Hf Hf Hf Hf Hf Hf Hf Hf Hf O O O O O Hf O O O Hf O O Hf O O O O O O O O O O O O O Hf O O Hf O O O O O Hf O O O O O O O Ge O O O O Ge Ge O Ge O", "tags": "000001100110010111111111100010001000000110111110011101001001010011111110221112121112121112222121111112212212211121221112221222122211222211122112111111111111", "positions_angstrom": [[9.438, 1.567, 7.39], [3.667, 6.087, 7.549], [10.252, 8.343, 5.769], [7.912, 2.169, 7.542], [0.241, 3.894, 8.671], [0.03, 8.685, 11.755], [6.348, 7.916, 14.122], [0.986, 3.529, 7.297], [6.335, 0.138, 7.304], [7.114, 5.624, 11.376], [4.518, 3.438, 11.051], [3.45, 8.221, 9.072], [4.907, 9.695, 5.412], [0.85, 1.937, 11.198], [9.073, 8.654, 8.268], [1.771, 5.257, 12.743], [2.0, 6.373, 11.608], [5.915, 1.326, 11.698], [1.254, 5.794, 10.249], [2.436, 6.538, 15.591], [3.78, 8.053, 13.894], [6.326, 6.804, 10.576], [9.259, 1.081, 16.097], [10.037, 8.742, 13.284], [10.388, 5.103, 9.702], [6.342, 1.71, 7.659], [2.511, 9.424, 8.482], [1.383, 8.343, 5.973], [1.485, 7.933, 11.756], [2.467, 2.821, 7.42], [5.47, 8.047, 7.352], [5.261, 2.635, 6.843], [7.107, 3.308, 10.27], [9.355, 0.16, 6.609], [1.267, 4.969, 6.623], [10.402, 2.577, 6.534], [9.43, 6.233, 9.009], [3.481, 10.419, 5.824], [10.253, 1.352, 8.784], [1.871, 10.447, 9.55], [5.288, 6.304, 9.446], [2.72, 5.62, 6.303], [3.03, 7.993, 15.293], [9.466, 4.449, 10.882], [5.635, 1.72, 9.131], [5.698, 7.779, 11.686], [0.994, 2.239, 12.812], [7.583, 8.795, 6.024], [6.082, 9.27, 6.489], [5.726, 2.481, 10.541], [6.818, 7.743, 15.61], [8.856, 7.639, 9.471], [2.229, 6.995, 5.539], [10.356, 10.125, 11.026], [9.071, 9.065, 6.68], [2.196, 9.582, 5.254], [10.281, 3.122, 13.436], [1.453, 8.596, 7.579], [3.56, 4.339, 5.636], [7.287, 7.736, 9.701], [3.37, 10.364, 7.464], [9.512, 7.782, 10.924], [4.518, 7.212, 8.361], [3.714, 2.834, 6.323], [10.142, 2.374, 16.481], [7.843, 3.353, 12.682], [8.768, 3.054, 13.978], [7.93, 4.213, 11.299], [3.86, 8.506, 16.621], [0.56, 0.756, 10.098], [0.956, 0.847, 13.736], [3.457, 1.497, 5.393], [0.249, 9.84, 20.72], [3.753, 2.067, 20.928], [1.872, 9.144, 14.957], [8.17, 4.221, 14.988], [5.865, 0.621, 18.317], [7.252, 0.594, 22.308], [5.554, 3.449, 19.107], [7.248, 9.84, 20.721], [2.433, 2.83, 13.143], [5.579, 8.474, 19.094], [6.04, 2.269, 16.337], [5.5, 7.001, 22.739], [6.852, 5.453, 18.891], [3.751, 0.593, 22.307], [8.77, 5.637, 16.4], [7.034, 2.341, 18.139], [10.286, 8.384, 15.157], [2.0, 8.432, 21.204], [9.001, 3.185, 21.224], [8.998, 4.559, 22.693], [2.001, 1.744, 22.744], [7.15, 9.572, 18.502], [5.5, 8.431, 21.204], [0.364, 9.528, 18.498], [5.248, 0.4, 16.238], [3.643, 4.318, 12.625], [5.795, 4.206, 15.43], [3.708, 4.402, 18.49], [3.761, 7.736, 18.474], [7.249, 5.851, 22.318], [3.75, 5.851, 22.318], [4.98, 6.06, 18.727], [8.999, 7.0, 22.739], [5.499, 9.805, 22.671], [6.475, 9.045, 16.593], [1.998, 4.559, 22.693], [5.501, 3.183, 21.225], [3.62, 0.371, 13.021], [2.51, 6.074, 18.127], [10.435, 6.305, 15.4], [0.25, 5.85, 22.317], [8.304, 6.468, 18.196], [3.748, 4.591, 20.739], [0.251, 0.594, 22.307], [8.857, 2.973, 19.081], [8.998, 8.967, 19.025], [3.362, 0.77, 15.786], [0.249, 4.592, 20.737], [5.5, 4.559, 22.692], [7.25, 4.593, 20.738], [7.276, 4.228, 17.343], [0.25, 2.069, 20.928], [9.003, 9.804, 22.672], [1.999, 7.0, 22.737], [10.01, 10.138, 16.142], [3.75, 7.315, 20.922], [0.249, 7.314, 20.92], [9.0, 8.43, 21.204], [0.615, 7.942, 17.134], [0.096, 4.888, 17.414], [2.002, 3.183, 21.224], [9.001, 1.743, 22.746], [7.25, 7.314, 20.921], [7.252, 2.069, 20.93], [2.099, 8.644, 19.12], [8.444, 7.672, 15.706], [0.23, 2.844, 18.315], [5.503, 1.744, 22.746], [2.001, 9.806, 22.672], [5.013, 2.972, 13.882], [0.685, 0.907, 18.384], [3.745, 9.839, 20.719], [6.496, 6.211, 16.106], [8.54, 1.583, 14.708], [1.17, 6.225, 16.84], [2.097, 3.313, 18.997], [5.013, 5.457, 13.811], [8.176, 0.783, 17.339], [3.653, 6.257, 11.67], [5.127, 1.292, 13.232], [5.053, 7.138, 13.151], [5.924, 0.313, 14.437], [2.482, 0.283, 14.342], [4.256, 4.264, 16.61]]}, "structure_after_r2SCAN": {"cell_angstrom": [10.5, 10.5, 28.0], "elements": "Si O O O O Si O Si O O O O O O O O Si O O O O Si Si O Si Si Si Si O O O O O O O O O Si O O O Si Si O O O Si O Si Si Si Si O O Si O O O O O O O Si Si O O Si Si O Si O O O O O O O Hf O O O O O O Hf Hf Hf Hf Hf Hf Hf O O Hf Hf Hf Hf Hf Hf Hf Hf Hf Hf O O O O O Hf O O O Hf O O Hf O O O O O O O O O O O O O Hf O O Hf O O O O O Hf O O O O O O O Ge O O O O Ge Ge O Ge O", "tags": "000001100110010111111111100010001000000110111110011101001001010011111110221112121112121112222121111112212212211121221112221222122211222211122112111111111111", "positions_angstrom": [[9.438, 1.567, 7.39], [3.667, 6.087, 7.549], [10.252, 8.343, 5.769], [7.912, 2.169, 7.542], [0.241, 3.894, 8.671], [-0.055, 8.732, 11.749], [6.116, 8.059, 14.115], [0.986, 3.529, 7.297], [6.335, 0.138, 7.304], [7.112, 5.678, 11.382], [4.494, 3.493, 11.024], [3.45, 8.221, 9.072], [4.907, 9.695, 5.412], [0.812, 1.971, 11.179], [9.073, 8.654, 8.268], [1.723, 5.287, 12.737], [1.931, 6.42, 11.619], [5.884, 1.394, 11.695], [1.239, 5.819, 10.246], [2.31, 6.628, 15.576], [3.601, 8.11, 13.827], [6.311, 6.837, 10.566], [9.169, 1.248, 16.122], [9.932, 8.856, 13.267], [10.384, 5.105, 9.694], [6.342, 1.71, 7.659], [2.511, 9.424, 8.482], [1.383, 8.343, 5.973], [1.388, 7.96, 11.79], [2.467, 2.821, 7.42], [5.47, 8.047, 7.352], [5.261, 2.635, 6.843], [7.084, 3.361, 10.26], [9.355, 0.16, 6.609], [1.267, 4.969, 6.623], [10.402, 2.577, 6.534], [9.43, 6.233, 9.009], [3.481, 10.419, 5.824], [10.253, 1.352, 8.784], [1.866, 10.444, 9.557], [5.264, 6.303, 9.464], [2.72, 5.62, 6.303], [2.91, 8.073, 15.252], [9.457, 4.468, 10.881], [5.635, 1.734, 9.131], [5.674, 7.825, 11.658], [0.935, 2.306, 12.784], [7.583, 8.795, 6.024], [6.082, 9.27, 6.489], [5.706, 2.53, 10.518], [6.668, 7.9, 15.567], [8.831, 7.635, 9.455], [2.229, 6.995, 5.539], [10.324, 10.159, 11.008], [9.071, 9.065, 6.68], [2.196, 9.582, 5.254], [10.24, 3.201, 13.43], [1.453, 8.596, 7.579], [3.56, 4.339, 5.636], [7.26, 7.74, 9.659], [3.37, 10.364, 7.464], [9.44, 7.81, 10.928], [4.518, 7.212, 8.361], [3.714, 2.834, 6.323], [10.03, 2.559, 16.49], [7.798, 3.436, 12.682], [8.725, 3.167, 13.976], [7.912, 4.264, 11.286], [3.746, 8.585, 16.577], [0.556, 0.77, 10.087], [0.886, 0.921, 13.716], [3.457, 1.497, 5.393], [0.102, 10.097, 20.695], [3.606, 2.323, 20.903], [1.765, 9.248, 14.947], [8.128, 4.35, 14.972], [5.764, 0.813, 18.308], [7.105, 0.85, 22.283], [5.423, 3.663, 19.082], [7.101, 10.096, 20.696], [2.394, 2.863, 13.104], [5.426, 8.693, 19.073], [5.949, 2.438, 16.327], [5.353, 7.257, 22.714], [6.722, 5.665, 18.828], [3.604, 0.849, 22.282], [8.649, 5.818, 16.353], [6.914, 2.533, 18.137], [10.151, 8.558, 15.145], [1.853, 8.688, 21.179], [8.854, 3.441, 21.199], [8.852, 4.815, 22.668], [1.854, 2.001, 22.719], [7.021, 9.752, 18.478], [5.353, 8.687, 21.179], [0.226, 9.739, 18.449], [5.167, 0.572, 16.216], [3.604, 4.355, 12.595], [5.699, 4.347, 15.406], [3.584, 4.608, 18.454], [3.616, 7.931, 18.461], [7.102, 6.107, 22.293], [3.602, 6.108, 22.293], [4.846, 6.266, 18.705], [8.852, 7.256, 22.714], [5.352, 10.062, 22.646], [6.365, 9.199, 16.577], [1.851, 4.815, 22.668], [5.354, 3.439, 21.2], [3.575, 0.414, 12.99], [2.373, 6.272, 18.127], [10.314, 6.497, 15.371], [0.103, 6.106, 22.292], [8.172, 6.686, 18.15], [3.601, 4.847, 20.714], [0.104, 0.85, 22.282], [8.725, 3.181, 19.071], [8.87, 9.181, 19.017], [3.288, 0.882, 15.73], [0.102, 4.848, 20.712], [5.353, 4.815, 22.667], [7.104, 4.849, 20.713], [7.175, 4.408, 17.321], [0.103, 2.326, 20.903], [8.856, 10.06, 22.647], [1.852, 7.256, 22.712], [9.924, 10.302, 16.197], [3.603, 7.571, 20.897], [0.102, 7.57, 20.895], [8.853, 8.686, 21.179], [0.486, 8.107, 17.126], [-0.04, 5.077, 17.398], [1.855, 3.439, 21.199], [8.854, 1.999, 22.721], [7.103, 7.57, 20.896], [7.105, 2.325, 20.904], [1.963, 8.88, 19.091], [8.298, 7.838, 15.613], [0.103, 3.052, 18.317], [5.356, 2.0, 22.721], [1.854, 10.062, 22.647], [4.936, 3.059, 13.86], [0.556, 1.121, 18.394], [3.598, 10.096, 20.694], [6.388, 6.363, 16.093], [8.478, 1.704, 14.712], [1.039, 6.403, 16.825], [1.967, 3.536, 18.988], [4.936, 5.543, 13.79], [8.061, 0.963, 17.339], [3.597, 6.348, 11.707], [5.059, 1.377, 13.204], [4.889, 7.216, 13.073], [5.871, 0.453, 14.441], [2.416, 0.353, 14.295], [4.158, 4.42, 16.591]]}, "run_times": ["melt and quench of 2 cells with the learned potential PET-MAD, 64 runs (156 atoms): 2,518 to 5,607 s each on 4 vCPUs (AMD EPYC, Intel Xeon).", "r²SCAN relaxation, 128 runs (156 atoms): 89 to 1,239 s each on 16 vCPUs (AMD EPYC, Intel Xeon).", "HSE06 single point, 3 runs (156 atoms): 444 to 1,556 s each on 16 vCPUs (AMD EPYC, Intel Xeon)."]}